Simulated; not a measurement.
{"material": "amorphous SiO₂/largely crystalline HfO₂ with an oxide layer of 75% Y and 25% Mo", "family": "dipole layers between amorphous silica and largely crystalline hafnia", "design": {"dopant": "Y", "codopant": "Mo", "share": 25}, "added_cations_1e14_per_cm2": {"Mo": 1.81, "Y": 5.44}, "method": "Learned potentials made this structure. NEP89 quenched the two films, and PET-MAD relaxed them, and then, with every mass set to 25 u, melted the middle of the stack at 5000 K, held it at 3200 K for 4.5 ps, cooled it to 1400 K in 9 ps and then to 100 K, and relaxed it. r²SCAN at 500 eV (PAW, Γ point, dipole correction) then relaxed it for up to 12 steps, towards 0.12 eV/Å. Atoms tagged 0 stayed where the potentials put them, and those tagged 2 moved as one body. The undoped stacks' and crystalline oxides' values were calculated beforehand in the DFT code, with the same PAW files. A threshold shift is the vacuum step of a blank, which is the same stack with a layer of HfO₂, less this stack's.", "check_against_measurements": "This method missed its check: for six elements, differences between mean shifts were 0.32 V off, where 0.25 was allowed and predicting no change gives 0.44. That supports a large change's direction, and not its size. The other quantities are unchecked. No measured shift was compared for Mo. Measured with Y alone, in other stacks: −0.14 V for 0.1 nm of its oxide, and −0.22 V for 0.7 nm (Zheng et al., IEEE Transactions on Electron Devices, 2022).", "limits": "There is no silicon channel, gate metal or fixed charge, and the layer was put at the interface by hand. The potentials have no explicit long-range electrostatics. PET-MAD's energies favour large dipoles more than r²SCAN's do, so it probably exaggerates differences between layers. The slab's free faces can set its gap. The melt's height is fixed by an assumed volume for each oxide, which the added thickness mostly repeats.", "note": "This is one small glass. Its step scatters from glass to glass by 0.6 to 1.2 V, depending on the layer, so only the mean of many is a prediction. A state's shares are as the DFT code divides it among the atoms, and another division would give other shares.", "zero_of_the_shifts": "The blank only adds HfO₂ to HfO₂, which should shift nothing, yet its vacuum step lies 0.26 ± 0.05 V from that of the stack with no layer, for an unknown cause. So the zero of these shifts is unsure by about that much, and those from the blank were mostly more negative than the measured ones.", "threshold_shift_of_all_cells_V": {"mean": -0.419, "standard_error": 0.08, "cells": 128, "mean_from_the_stack_with_no_layer": -0.154}, "r2SCAN": {"vacuum_step_hafnia_less_silica_eV": -1.924, "slab_gap_eV": 2.771, "highest_filled_state_shares": {"O": 0.95, "Si": 0.03, "Hf": 0.0, "Y": 0.01, "Mo": 0.01}, "lowest_empty_state_shares": {"O": 0.4, "Si": 0.0, "Hf": 0.02, "Y": 0.03, "Mo": 0.55}, "threshold_shift_V": 0.918, "largest_force_left_eV_per_angstrom": 0.732, "dopants": {"Mo": {"effective_coordination_number": 3.93, "oxygen_bond_angstrom": 1.765, "share_of_its_oxygens_on_Si": 0.0, "share_of_its_oxygens_on_Hf": 0.25}, "Y": {"effective_coordination_number": 5.77, "oxygen_bond_angstrom": 2.274, "share_of_its_oxygens_on_Si": 0.57, "share_of_its_oxygens_on_Hf": 0.29}}, "Si_O_Si_bridges": 43, "oxygens_on_one_Si": 12, "O_O_bonds": 0}, "structure_from_the_learned_potentials": {"cell_angstrom": [10.5, 10.5, 30.0], "elements": "O Si O Si O O O O O O Si O Si O O O O Si O Si O O O Si O O Si O O O O Si Si Si O O Si O Si O O O O O O O Si Si Si O Si O Si Si O Si O O O O Si O Si Si O O O O O O Si O O Hf O O Hf Hf Hf Hf O Hf O O Hf O Hf Hf Hf Hf O Hf O O O Hf O O Hf Hf O O O O O O O O O O O Hf Hf O O O O O Hf O Hf Hf O Hf Hf O O O Hf O O O O O O O Hf O O O O O O O Y O O Y O Mo O Y O Y O Y Mo Y O O O O O O O O O", "tags": "01110011101001001010010001100110000011100011000111010000011110111111101121121222211212222111122112211222212212121121222121121112222112111112121111111111111111111111111", "positions_angstrom": [[3.092, 1.121, 7.775], [8.391, 8.813, 10.747], [5.276, 5.409, 10.031], [9.913, 1.88, 14.541], [2.183, 6.984, 5.983], [3.866, 6.94, 8.024], [1.861, 2.08, 9.935], [9.618, 8.55, 9.628], [3.273, 0.45, 11.473], [9.058, 6.115, 8.692], [2.231, 9.683, 11.003], [5.565, 9.463, 7.616], [1.804, 0.98, 8.74], [0.407, 6.642, 10.767], [3.583, 2.873, 5.96], [0.832, 9.074, 6.622], [8.893, 1.653, 10.345], [8.568, 6.41, 7.182], [1.899, 10.011, 9.46], [7.041, 9.083, 8.178], [3.903, 4.361, 8.257], [8.369, 7.562, 11.704], [1.005, 6.893, 8.295], [4.42, 4.039, 6.743], [9.868, 6.897, 6.293], [1.692, 6.194, 12.792], [4.257, 3.337, 17.004], [9.535, 0.22, 5.614], [8.294, 2.97, 8.243], [0.671, 1.218, 15.304], [8.594, 1.222, 15.141], [8.001, 0.454, 6.146], [0.483, 0.132, 6.348], [3.167, 1.306, 6.169], [6.786, 10.088, 5.409], [8.024, 4.979, 6.559], [2.011, 6.662, 11.299], [6.07, 4.223, 12.228], [7.626, 3.863, 12.594], [7.524, 7.674, 7.424], [7.779, 2.079, 5.968], [0.487, 0.898, 7.795], [7.079, 9.004, 9.782], [8.689, 5.039, 13.208], [7.997, 10.326, 7.676], [5.934, 3.531, 6.95], [3.774, 6.914, 6.379], [8.022, 2.948, 9.851], [2.867, 2.107, 11.244], [1.077, 9.818, 12.096], [7.532, 3.424, 6.892], [2.233, 2.476, 12.669], [3.947, 5.738, 9.131], [5.308, 9.598, 6.019], [4.627, 8.132, 5.668], [0.841, 7.464, 6.771], [4.285, 0.281, 5.602], [4.077, 3.098, 10.912], [8.367, 4.027, 11.029], [8.537, 10.102, 11.76], [8.782, 1.184, 11.891], [4.343, 5.45, 5.915], [10.235, 7.06, 9.345], [5.447, 3.935, 10.753], [6.391, 2.914, 9.907], [8.176, 5.1, 16.436], [0.548, 8.418, 14.334], [2.766, 5.734, 10.228], [7.602, 2.096, 12.592], [1.712, 0.873, 5.537], [8.707, 4.689, 14.919], [2.534, 1.242, 21.004], [3.703, 3.07, 22.585], [6.44, 8.386, 19.168], [0.531, 5.258, 17.253], [8.904, 8.316, 24.539], [1.539, 8.388, 19.091], [10.2, 3.065, 24.168], [2.289, 8.318, 23.067], [4.952, 3.066, 24.169], [6.424, 10.066, 22.777], [6.332, 1.32, 18.995], [7.343, 7.352, 14.555], [8.953, 6.565, 22.582], [9.0, 10.215, 20.526], [8.903, 1.318, 24.539], [10.2, 6.565, 24.167], [10.202, 10.065, 24.168], [7.538, 1.316, 23.064], [1.508, 4.887, 18.893], [0.01, 9.862, 19.225], [3.79, 3.017, 20.419], [10.494, 7.126, 19.301], [8.952, 10.064, 22.582], [3.655, 8.318, 24.543], [6.504, 4.957, 18.591], [9.98, 3.486, 14.91], [3.654, 4.822, 24.543], [2.288, 4.819, 23.068], [4.035, 6.473, 20.436], [5.088, 8.328, 20.744], [0.845, 4.816, 24.59], [3.654, 1.319, 24.542], [8.904, 4.817, 24.54], [1.175, 6.568, 22.778], [8.769, 8.966, 16.308], [8.954, 3.066, 22.581], [6.097, 8.315, 24.587], [7.715, 1.295, 20.837], [6.426, 3.065, 22.779], [10.285, 1.345, 20.977], [4.952, 10.065, 24.168], [1.123, 1.192, 19.495], [8.012, 8.3, 20.823], [6.096, 1.315, 24.59], [7.848, 4.814, 20.936], [1.175, 3.066, 22.78], [1.175, 10.068, 22.779], [7.539, 4.816, 23.064], [6.924, 1.283, 17.086], [2.287, 1.317, 23.068], [9.056, 6.363, 20.476], [10.268, 4.631, 20.049], [7.538, 8.316, 23.064], [3.953, 10.109, 20.485], [4.415, 2.424, 15.7], [4.576, 2.486, 18.435], [3.703, 10.067, 22.584], [4.951, 6.565, 24.168], [6.424, 6.565, 22.777], [3.704, 6.569, 22.583], [7.813, 10.114, 18.888], [2.531, 10.203, 18.964], [0.846, 8.316, 24.591], [2.619, 4.877, 20.898], [5.025, 1.39, 20.674], [9.003, 3.008, 20.341], [3.024, 9.51, 14.966], [2.059, 2.976, 19.248], [0.846, 1.315, 24.592], [2.8, 4.095, 17.068], [6.096, 4.815, 24.59], [2.656, 6.615, 18.92], [2.491, 8.36, 20.9], [9.47, 6.746, 17.032], [6.363, 10.04, 14.651], [6.207, 8.281, 17.029], [1.915, 0.575, 13.606], [10.006, 5.953, 14.989], [1.915, 8.221, 15.388], [10.046, 1.516, 12.934], [6.412, 1.815, 15.01], [7.404, 3.158, 19.048], [1.445, 4.704, 15.358], [5.064, 4.61, 20.146], [9.936, 6.848, 12.906], [7.102, 8.715, 15.552], [9.024, 0.582, 17.161], [5.433, 4.471, 17.072], [2.743, 8.131, 11.106], [5.399, 6.683, 18.927], [5.272, 10.033, 18.916], [1.167, 8.362, 17.043], [2.631, 6.623, 15.355], [7.925, 6.558, 18.774], [7.394, 3.694, 14.412], [9.928, 2.04, 18.603]]}, "structure_after_r2SCAN": {"cell_angstrom": [10.5, 10.5, 30.0], "elements": "O Si O Si O O O O O O Si O Si O O O O Si O Si O O O Si O O Si O O O O Si Si Si O O Si O Si O O O O O O O Si Si Si O Si O Si Si O Si O O O O Si O Si Si O O O O O O Si O O Hf O O Hf Hf Hf Hf O Hf O O Hf O Hf Hf Hf Hf O Hf O O O Hf O O Hf Hf O O O O O O O O O O O Hf Hf O O O O O Hf O Hf Hf O Hf Hf O O O Hf O O O O O O O Hf O O O O O O O Y O O Y O Mo O Y O Y O Y Mo Y O O O O O O O O O", "tags": "01110011101001001010010001100110000011100011000111010000011110111111101121121222211212222111122112211222212212121121222121121112222112111112121111111111111111111111111", "positions_angstrom": [[3.092, 1.121, 7.775], [8.341, 8.621, 10.674], [5.265, 5.397, 10.048], [10.095, 1.468, 14.119], [2.183, 6.984, 5.983], [3.866, 6.94, 8.024], [1.822, 2.076, 9.976], [9.605, 8.526, 9.588], [3.402, 0.544, 11.488], [9.058, 6.115, 8.692], [2.268, 9.757, 11.146], [5.565, 9.463, 7.616], [1.804, 0.98, 8.74], [0.397, 6.633, 10.747], [3.583, 2.873, 5.96], [0.832, 9.074, 6.622], [8.532, 1.253, 10.121], [8.568, 6.41, 7.182], [1.892, 10.06, 9.591], [7.041, 9.083, 8.178], [3.903, 4.361, 8.257], [8.288, 7.272, 11.477], [1.005, 6.893, 8.295], [4.42, 4.039, 6.743], [9.868, 6.897, 6.293], [1.674, 5.906, 12.691], [4.316, 2.492, 16.501], [9.535, 0.22, 5.614], [8.294, 2.97, 8.243], [0.9, 0.922, 14.911], [8.817, 0.666, 14.695], [8.001, 0.454, 6.146], [0.483, 0.132, 6.348], [3.167, 1.306, 6.169], [6.786, 10.088, 5.409], [8.024, 4.979, 6.559], [1.986, 6.625, 11.292], [6.079, 4.044, 12.171], [7.583, 3.491, 12.478], [7.524, 7.674, 7.424], [7.779, 2.079, 5.968], [0.487, 0.898, 7.795], [7.029, 8.946, 9.772], [8.682, 4.642, 13.034], [7.997, 10.326, 7.676], [5.934, 3.531, 6.95], [3.774, 6.914, 6.379], [7.848, 2.679, 9.745], [2.802, 2.143, 11.303], [1.357, 10.01, 12.414], [7.532, 3.424, 6.892], [2.263, 2.506, 12.812], [3.947, 5.738, 9.131], [5.308, 9.598, 6.019], [4.627, 8.132, 5.668], [0.841, 7.464, 6.771], [4.285, 0.281, 5.602], [3.954, 3.197, 10.957], [8.335, 3.62, 10.958], [8.546, 9.806, 11.777], [8.632, 0.898, 11.691], [4.343, 5.45, 5.915], [10.237, 7.048, 9.321], [5.382, 3.893, 10.711], [6.223, 2.83, 9.798], [8.259, 4.571, 16.223], [0.545, 7.966, 14.04], [2.755, 5.766, 10.19], [7.372, 1.702, 12.4], [1.712, 0.873, 5.537], [8.826, 4.212, 14.682], [2.685, 0.53, 20.559], [3.883, 2.366, 22.142], [6.633, 7.629, 18.727], [0.756, 4.69, 16.789], [9.083, 7.613, 24.096], [1.773, 7.679, 18.693], [10.38, 2.361, 23.725], [2.469, 7.614, 22.624], [5.132, 2.362, 23.726], [6.604, 9.362, 22.334], [6.49, 0.622, 18.577], [7.405, 6.776, 14.102], [9.132, 5.861, 22.139], [9.161, 9.522, 20.078], [9.083, 0.615, 24.096], [10.38, 5.861, 23.724], [10.381, 9.361, 23.725], [7.717, 0.612, 22.621], [1.662, 4.213, 18.413], [0.222, 9.118, 18.889], [3.922, 2.313, 19.96], [10.77, 6.383, 18.97], [9.132, 9.361, 22.139], [3.834, 7.615, 24.1], [6.843, 4.263, 17.749], [10.063, 3.045, 14.652], [3.834, 4.118, 24.1], [2.468, 4.115, 22.625], [4.279, 5.652, 19.966], [5.246, 7.546, 20.233], [1.024, 4.112, 24.147], [3.834, 0.615, 24.099], [9.084, 4.114, 24.097], [1.355, 5.864, 22.336], [8.872, 8.344, 15.862], [9.134, 2.362, 22.138], [6.277, 7.611, 24.144], [7.862, 0.614, 20.372], [6.605, 2.361, 22.336], [10.435, 0.674, 20.539], [5.131, 9.361, 23.726], [1.285, 0.486, 19.07], [8.172, 7.614, 20.407], [6.276, 0.612, 24.147], [8.058, 4.102, 20.52], [1.355, 2.362, 22.337], [1.355, 9.364, 22.336], [7.718, 4.112, 22.621], [7.112, 0.604, 16.664], [2.467, 0.613, 22.625], [9.23, 5.65, 20.053], [10.404, 3.917, 19.536], [7.717, 7.612, 22.621], [4.128, 9.395, 20.04], [4.367, 1.455, 15.212], [4.652, 1.694, 17.939], [3.883, 9.363, 22.141], [5.131, 5.861, 23.725], [6.604, 5.862, 22.334], [3.884, 5.865, 22.14], [8.006, 9.404, 18.429], [2.734, 9.505, 18.512], [1.026, 7.612, 24.148], [2.754, 4.174, 20.456], [5.177, 0.7, 20.223], [9.149, 2.324, 19.882], [3.131, 9.005, 14.809], [2.185, 2.284, 18.768], [1.026, 0.611, 24.149], [2.936, 3.345, 16.461], [6.276, 4.111, 24.147], [2.898, 5.913, 18.476], [2.651, 7.727, 20.493], [9.764, 6.27, 16.767], [6.431, 9.464, 14.315], [6.323, 7.6, 16.613], [2.688, 0.546, 13.872], [10.04, 5.49, 14.747], [1.965, 7.708, 15.01], [9.926, 1.466, 12.501], [6.624, 1.236, 14.649], [7.546, 2.526, 18.55], [1.607, 4.237, 14.703], [5.187, 3.833, 19.734], [9.772, 6.51, 12.754], [7.196, 8.111, 15.152], [9.2, -0.061, 16.688], [5.613, 3.489, 16.436], [2.64, 8.134, 11.231], [5.684, 5.843, 18.431], [5.486, 9.33, 18.518], [1.201, 7.772, 16.673], [2.746, 6.14, 15.08], [8.173, 5.994, 18.358], [7.496, 3.216, 14.242], [10.06, 1.305, 18.173]]}, "run_times": ["melt and quench of 2 cells with the learned potential PET-MAD, 64 runs (167 atoms): 3,238 to 5,527 s each on 4 vCPUs (AMD EPYC, Intel Xeon).", "r²SCAN relaxation, 128 runs (167 atoms): 131 to 953 s each on 16 vCPUs (AMD EPYC, Intel Xeon).", "HSE06 single point, 4 runs (167 atoms): 482 to 805 s each on 16 vCPUs (AMD EPYC, Intel Xeon)."]}